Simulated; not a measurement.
{"formula": "Pd2RhTe4", "space_group": "C2/m", "property": "Bader charges", "method": {"name": "r²SCAN, with Bader's analysis of the density", "program": "our DFT code", "known_error": "In our tests on over 100 crystals, our DFT code's and VASP's mean charges of an element differed by 0.01 e in the median, and by about 0.3 e at most, in perchlorates, where our DFT code's match a calculation with all the electrons."}, "notes": ["Sites are numbered by element in the order of the structure's list, and are given only where an element's atoms differ by 0.05 e or more.", "A Bader charge is not an oxidation state: in a salt it's usually smaller, and in an alloy it also counts how the atoms share the space.", "Our own script averages the atoms' charges, and gives any maximum of the density on a bond between two like atoms of a non-metal or metalloid to those atoms.", "Electrons between the atoms, as in an electride, count as an atom's unless the density has a maximum there.", "The values leave out spin–orbit coupling."], "values": {"mean_charges_e": {"Pd": -0.12, "Rh": -0.17, "Te": 0.1}, "charges_of_unlike_sites_e": {"Te1": 0.14, "Te2": 0.06}, "mean_basin_volumes_Å3": {"Pd": 18.2, "Rh": 17.4, "Te": 26.7}}, "structure": {"cell": {"a": 13.006, "b": 4.103, "c": 6.931, "beta": 119.86}, "sites": [["Pd", "4i", 0.2656, 0, 0.2876], ["Rh", "2a", 0, 0, 0], ["Te", "4i", 0.1105, 0, 0.449], ["Te", "4i", 0.3687, 0, 0.0191]], "relaxed_in": "r²SCAN", "starting_structure": "a calculated one from the Alexandria database"}, "ground_state": {"method": "r²SCAN", "program": "our DFT code", "energy_above_hull_meV_per_atom": 51, "magnetic_order": "none"}, "run_times": {"this_property": ["Our DFT code, r²SCAN single point with Bader charges (7 atoms, 560 k-points): 12 s on 16 vCPUs (AMD EPYC)."]}}